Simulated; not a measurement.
{"formula": "Mn2NiRh5", "space_group": "Pbam", "property": "orbital make-up of the electronic states", "method": {"name": "r²SCAN, with Löwdin's projections of the states", "program": "our DFT code", "known_error": "In our tests on 61 crystals, our DFT code and VASP agreed within 0.05 eV on a centre and 1 point on a share nine times in ten, but another choice of orbitals often changes a share by 10 to 60% of itself, and typically moves a centre by 0.1 eV, or by 0.3 for an early metal's d and 0.7 for a metal's p."}, "notes": ["Our DFT code projects the states on free atoms' orbitals, made orthogonal by Löwdin's method, and our own script averages over energy, so counts and shares are approximate.", "A shell's centre is the mean energy of the middle 80% of its filled states, over all its element's atoms, and its marks are the means around their 10% and 90% points. Its count includes its share of the bonds, so a formally empty shell has one too.", "Energies are from the Fermi level, and states are counted down to −12 eV. A shell may have gaps between its marks, so its centre is a mean and needn't be a level. Weight in a distant band can pull a mark far out, and the centre too.", "Densities of states are of both spins, and are converged to about 5%, except beside narrow peaks and in dips. Those at the Fermi level are averaged over about 0.1 eV, so beside a steep edge they take in its tail.", "The rest of the states lies in shells that aren't named, such as most elements' outer s, or in no orbital, as between the atoms. Most metals' empty p shells aren't projected on, so their neighbours' counts and shares take in part of that weight.", "The remaining notes are on the crystal's structure and ground state.", "r²SCAN can give a metal moments that are too large, or that the real one lacks, and can choose the wrong order."], "structure": {"cell": {"a": 5.294, "b": 10.572, "c": 3.807}, "sites": [["Mn", "4g", 0.2422, 0.3754, 0], ["Ni", "2b", 0, 0, 0.5], ["Rh", "2d", 0, 0.5, 0.5], ["Rh", "4g", 0.235, 0.1222, 0], ["Rh", "4h", 0.0161, 0.7514, 0.5]], "relaxed_in": "r²SCAN", "starting_structure": "a calculated one from the Alexandria database"}, "values": {"filled_shells": {"Mn 3d": {"electrons_per_atom": 5.5, "centre_eV": -2.77, "lower_mark_eV": -4.9, "upper_mark_eV": -0.7}, "Ni 3d": {"electrons_per_atom": 8.8, "centre_eV": -1.73, "lower_mark_eV": -3.7, "upper_mark_eV": -0.5}, "Rh 4d": {"electrons_per_atom": 8.3, "centre_eV": -2.83, "lower_mark_eV": -5.0, "upper_mark_eV": -0.6}}, "states_at_the_fermi_level_per_eV_per_atom": 0.93, "mean_states_per_eV_per_atom_in_ranges_from_the_fermi_level": {"−1.5 to 0 eV": 1.6, "−0.3 to 0 eV": 1.18, "0 to 0.3 eV": 0.77, "0 to 1.5 eV": 0.7}, "shares_at_the_fermi_level_percent": {"Rh 4d": 64, "Ni 3d": 13, "Mn 3d": 13, "the rest": 10}, "states_at_the_fermi_level_per_eV_per_atom_of_its_element": {"Mn 3d": 0.47, "Ni 3d": 1.01, "Rh 4d": 0.96}}, "ground_state": {"method": "r²SCAN", "program": "our DFT code", "energy_above_hull_meV_per_atom": 23, "magnetic_order": "antiferromagnetic"}, "notes_on_the_results": {"notes": ["Within 1.5 eV of the Fermi level the density of states, per eV and atom and averaged over about 0.1 eV, is highest (2.04) at −1.10 eV. Within 1.5 eV of the Fermi level it is lowest (0.21) at the upper end of that range."]}, "run_times": {"this_property": ["Our DFT code, r²SCAN single point with density of states (32 atoms, 140 k-points, 819-point k-mesh for the density of states, spin-polarised): 4.7 min on 16 vCPUs (AMD EPYC)."]}}